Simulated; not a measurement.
{"formula": "C14H14BrNO", "space_group": "P-1", "property": "spin–orbit splittings at the band edges", "method": {"name": "r²SCAN with spin–orbit coupling", "program": "dft", "known_error": "In our tests on 11 semiconductors with no atom heavier than tellurium, r²SCAN's split-off energies were typically 5% under the measured ones (in Carrier and Wei, arXiv:cond-mat/0403409), while its gaps are usually too narrow, and its spin splittings have had only one test against measurement (Sakano et al., arXiv:1205.3005)."}, "notes": ["The bands, and so the gap, were made self-consistent with spin–orbit coupling, with no atom moved.", "The crystal has an inversion, which with time reversal keeps every level twofold, so no band's spins are split.", "Coordinates of k are in the reciprocal axes of the conventional cell.", "The remaining notes are on the crystal's structure and ground state.", "In a crystal of molecules, the gap in r²SCAN+rVV10 was typically 35 to 45% narrower than by G₀W₀ in our tests."], "caution": "The crystal's structure or ground state is in some doubt; see the notes after the results.", "structure": {"cell": {"a": 7.983, "b": 8.804, "c": 9.576, "alpha": 66.94, "beta": 74.68, "gamma": 79.09}, "sites": [["C", "2i", 0.0035, 0.2121, 0.1713], ["C", "2i", -0.0071, 0.5986, 0.7041], ["C", "2i", 0.0608, 0.3494, 0.167], ["C", "2i", 0.1004, 0.691, 0.5738], ["C", "2i", 0.1573, 1.0215, 0.6956], ["C", "2i", 0.1598, 0.8365, 0.566], ["C", "2i", 0.2589, 0.1248, 0.5648], ["C", "2i", 0.2669, 0.9357, 0.4347], ["C", "2i", 0.3014, 0.2763, 0.5609], ["C", "2i", 0.319, 0.0804, 0.4293], ["C", "2i", 0.4007, 0.3754, 0.429], ["C", "2i", 0.428, 0.1843, 0.2973], ["C", "2i", 0.4706, 0.3286, 0.2965], ["C", "2i", 0.4118, 0.5607, 0.8383], ["H", "2i", 0.054, 0.5124, 0.2891], ["H", "2i", 0.0394, 0.1665, 0.0769], ["H", "2i", 0.1093, 1.0478, 0.8013], ["H", "2i", 0.1498, 0.4169, 0.0633], ["H", "2i", 0.1421, 0.6602, 0.4699], ["H", "2i", 0.2558, 0.3079, 0.6642], ["H", "2i", 0.3059, 0.8979, 0.3346], ["H", "2i", 0.3232, 0.0646, 0.9707], ["H", "2i", 0.3156, 0.5225, 0.799], ["H", "2i", 0.4311, 0.4936, 0.4219], ["H", "2i", 0.3458, 0.6205, 0.9213], ["H", "2i", 0.4668, 0.1852, 0.901], ["H", "2i", 0.4776, 0.1482, 0.1965], ["H", "2i", 0.5129, 0.5538, 0.1034], ["O", "2i", 0.3433, 0.1805, 0.9109], ["N", "2i", 0.1067, 0.8821, 0.6971], ["Br", "2i", 0.2254, 0.8013, 0.1182]], "relaxed_in": "r²SCAN+rVV10", "starting_structure": "a measured one from the Crystallography Open Database"}, "values": {"r²SCAN_gap_without_the_coupling_eV": 2.13, "r²SCAN_gap_with_the_coupling_eV": 2.12, "valence_top_at": "zone-boundary point k = (0.5, 0.5, 0)", "conduction_bottom_at": "zone-boundary point k = (0, 0, 0.5)", "valence_spin_splitting_meV": 0, "valence_spin_splitting_coefficient_α_eV_Å": 0, "conduction_spin_splitting_meV": 0, "conduction_spin_splitting_coefficient_α_eV_Å": 0}, "ground_state": {"method": "r²SCAN+rVV10", "program": "dft", "energy_above_hull_meV_per_atom": 166, "magnetic_order": "none"}, "notes_on_the_results": {"notes": ["Without the coupling, neither edge is a threefold level that lies clear of the other bands, so no split-off energy is given.", "The remaining notes are on the crystal's structure and ground state.", "The crystal's relaxation moved far from the starting structure.", "Its volume ends 7% smaller and its cell's b ends 8% shorter than in the measured structure from which it began. The calculation leaves out thermal and zero-point expansion."]}, "run_times": {"this_property": ["r²SCAN single point, 2 runs (62 atoms): 7 s (18 k-points) and 23 s (72 k-points) on 16 vCPUs.", "r²SCAN single point with band energies, 3 runs (62 atoms, 18 k-points): from 16 s (bands at 30 k-points) to 35 s (bands at 95 k-points) on 16 vCPUs (Intel Xeon), summing to 71 s.", "r²SCAN+SOC single point with band energies (62 atoms, 18 k-points, with a search for the band edges over many further k-points): 18 s on 16 vCPUs (AMD EPYC).", "Together these used 32 vCPU-minutes."]}}